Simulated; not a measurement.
{"formula": "RbHfF5", "space_group": "Cmce", "property": "Bader charges", "method": {"name": "r²SCAN, with Bader's analysis of the density", "program": "our DFT code", "known_error": "In our tests on over 100 crystals, our DFT code's and VASP's mean charges of an element differed by 0.01 e in the median, and by about 0.3 e at most, in perchlorates, where our DFT code's match a calculation with all the electrons."}, "notes": ["A Bader charge is not an oxidation state: in a salt it's usually smaller, and in an alloy it also counts how the atoms share the space.", "Our own script averages the atoms' charges, and gives any maximum of the density on a bond between two like atoms of a non-metal or metalloid to those atoms.", "The values leave out spin–orbit coupling.", "The remaining notes are on the crystal's structure and ground state.", "The gap of a halide in r²SCAN is typically 25 to 35% too narrow, by our tests."], "values": {"mean_charges_e": {"Rb": 0.93, "Hf": 2.93, "F": -0.77}, "mean_basin_volumes_Å3": {"Rb": 26.7, "Hf": 9.1, "F": 13.7}}, "structure": {"cell": {"a": 13.326, "b": 7.921, "c": 7.917}, "sites": [["Rb", "8d", 0.2033, 0, 0], ["Hf", "8f", 0, 0.1621, 0.3385], ["F", "8d", 0.4121, 0, 0], ["F", "8f", 0, 0.063, 0.7907], ["F", "8f", 0, 0.2096, 0.0643], ["F", "16g", 0.1443, 0.2142, 0.2895]], "relaxed_in": "r²SCAN", "starting_structure": "a measured one from the Crystallography Open Database"}, "ground_state": {"method": "r²SCAN", "program": "our DFT code", "energy_above_hull_meV_per_atom": 0, "magnetic_order": "none"}, "notes_on_the_results": {"notes": ["The remaining notes are on the crystal's structure and ground state.", "The crystal's relaxation began in space group P2_1/c with 28 atoms in the primitive cell, and ended within 0.03 Å of the higher symmetry of space group Cmce."]}, "run_times": {"this_property": ["Our DFT code, r²SCAN single point with Bader charges (28 atoms, 90 k-points): 20 s on 16 vCPUs (AMD EPYC)."]}}